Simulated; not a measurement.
{"formula": "Hf3AlN", "space_group": "Cmcm", "property": "dilute substitutional solute", "of": {"solute": "O", "on_the_site_of": "N"}, "method": {"name": "r²SCAN supercell, relaxed in a fixed cell and corrected for its strain", "program": "our DFT code", "known_error": "In pure non-magnetic metals, plain r²SCAN missed 22 measured heats of solution by 0.13 eV on average and up to 0.5, 32 changes of volume by 0.6 Å³ and up to 3.8, with transition metals' the worst, and 18 bindings with a vacancy by 0.07 eV and up to 0.2, and all three heats at saturation were 0.3 to 0.7 eV too high; no compound was checked."}, "notes": ["One atom of O took the place of one of N in a supercell of 60 atoms that repeats every 9.9 Å, and the atoms were relaxed in the fixed cell.", "The values leave out spin–orbit coupling."], "structure": {"cell": {"a": 3.308, "b": 11.345, "c": 8.856}, "sites": [["Hf", "4c", 0, 0.0434, 0.25], ["Hf", "8f", 0, 0.3714, 0.0421], ["Al", "4c", 0, 0.7468, 0.25], ["N", "4a", 0, 0, 0]], "relaxed_in": "r²SCAN", "starting_structure": "a calculated one from the Materials Project"}, "values": {"replaces": "N", "heat_of_solution_from_its_element_eV": -5.51, "chemical_potential_of_the_replaced_atom_for_that_heat_from_its_element_eV": -4.19, "heat_of_solution_at_saturation_eV": 0.24, "change_of_volume_Å3_per_solute_atom": -0.5}, "ground_state": {"method": "r²SCAN", "program": "our DFT code", "energy_above_hull_meV_per_atom": 0, "magnetic_order": "none"}, "repeats": [{"of": "a solute", "report": ["O as a solute, by VASP in r²SCAN, with the atoms where our DFT code left them, and our DFT code's values in brackets: its heat of solution is −5.54 eV (−5.51), its heat at saturation is 0.21 eV (0.24) and it changes the volume by −0.7 Å³ (−0.5).", "Only the sites that gave those values were repeated. The repeat keeps the first calculation's atoms and supercell, so it doesn't show whether a lower form was missed, or test the supercell's size. It takes the first calculation's corrections for finer k-points and for the cell's swelling, its bulk modulus, and its chemical potentials as counted from the elements."], "run_times": {"this_calculation": ["Our DFT code, r²SCAN single point (10 atoms, 96 k-points): 7 s on 4 vCPUs (AMD EPYC 9R45)."]}}], "notes_on_the_results": {"notes": ["Its heat of solution on N is −5.51 eV, counted from O₂ molecules, so dissolving it gives off heat. That is for the growth of the host that favours the solute most, with a chemical potential, counted from the element at 0 K, of −4.19 eV for N, in equilibrium with solid Hf₄Al₃ from the Materials Project and solid Hf₆N from OQMD. At saturation the heat on N is 0.24 eV, with chemical potentials, counted from the elements at 0 K, of −5.67 eV for O and −4.11 eV for N, in equilibrium with solid Hf₄Al₃ from the Materials Project, solid HfO₂ from the Materials Project and solid Hf₆O (structure by analogy). That heat depends on how stable solid Hf₆O really is, for which only a predicted structure was used. The higher the heat at saturation, the less dissolves there. The other elements' sites weren't calculated, and may be cheaper.", "Relaxing moves the nearest atoms: 6 Hf by 0.03 Å outwards. The O stays on the site, and as nearest neighbours has 6 Hf at 2.26 to 2.30 Å. By the cell's stress and the host's bulk modulus, each atom of O would shrink the crystal by 0.5 Å³, or 3% of a mean atom's volume. This state has no moments, and no run started with one on the solute.", "No site between the atoms was calculated. The cell was relaxed again after the O had been pushed 0.3 Å off its place, so that no symmetry could hold it. That gained no more than 0.02 eV. A lower form may still have been missed. Zero-point motion and the entropy of vibrations are left out."]}, "run_times": {"this_property": ["Our DFT code, r²SCAN single point (10 atoms, 864 k-points): 23 s on 4 vCPUs (AMD EPYC 9R45).", "Our DFT code, r²SCAN single point, 3 runs: from 13 s (10 atoms, 864 k-points) to 2.4 min (60 atoms, 144 k-points) on 16 vCPUs (AMD EPYC), summing to 2.8 min.", "Our DFT code, r²SCAN relaxation in a fixed cell, 3 runs (60 atoms, 16 k-points): from 26 s (3 steps) to 96 s (5 steps) on 16 vCPUs (AMD EPYC), summing to 2.6 min.", "Its runs, timed or not, include those on the perfect crystal, but not any shared ones behind its elements' energies and its competing phases."]}}